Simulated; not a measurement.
{"fragment": "SiOC(CH3)(CHC(CH3)(O))", "formula": "SiC5H7O2", "face": "Mo(321)", "about": "Part of a network of reactions for the thermal atomic layer deposition of Mo on itself. The slab was cut from the crystal at rev-vdW-DF2's lattice (a = 3.149 Å), and is 8.2 Å thick, with its lowest 45% of atoms held. It has narrow (110) terraces, between close-packed steps. In rev-vdW-DF2's tests of this slab with Cl, CO and an adatom, a finer k-mesh than the energies' moved an energy of adsorption by up to 0.02 eV (0.9%), a wider cell (where the site was the same) by 0.010 eV (0.5%), and more held layers by 0.007 eV (0.4%), where the percentages are of those energies' mean size.", "method": "Plane-wave PAW DFT. rev-vdW-DF2 made the structures and vibrations, from starts that learned potentials proposed, and r²SCAN+rVV10, optB88-vdW and RPBE are single points on those structures. optB88-vdW is close kin to rev-vdW-DF2, so their agreement shows little, and RPBE has no dispersion, so it binds large fragments too weakly. A star marks what is adsorbed. Each fragment is alone in its cell on a clean face, where a film that grows is crowded and rough. Energies are electronic, with no zero-point energy unless they say so. The slab is Mo66, with its lowest 30 atoms held, in a cell of 1.11 nm² by 25 Å, with a dipole correction. Its k-mesh is 2×2 shifted for structures and 3×3 for energies, which are extrapolated from a Gaussian smearing of 0.2 eV. Each energy had a search for lower electronic states. rev-vdW-DF2's also tested for a magnet, and the other methods have spin only where it found one. Free molecules and solids were relaxed in rev-vdW-DF2 too, in cells and meshes of their own, and each method has one cutoff for them and the slab. Atoms count as bonded within 1.22 times the sum of their covalent radii plus 0.1 Å, and hollows of different stacking aren't told apart. Wavenumbers are with the slab held still, so by the reduced mass the stretch of a bond to one of its atoms is too low, by up to about half where that atom is much the lighter.", "search": "The learned potential PET-MAD relaxed 112 starts, which were made by docking it at random sites. It then tried 96 changes to the lowest. Another learned potential relaxed 144 more starts. DFT relaxed 5 of the proposed structures.", "known_errors": ["Against 9 binding energies of H, O and small molecules on Ru, Rh and Ir, derived from measurements, the mean absolute error was 0.33 eV (29% of the mean size) in rev-vdW-DF2, 0.49 (43%) in r²SCAN+rVV10, 0.33 (29%) in optB88-vdW and 0.29 (25%) in RPBE. In rev-vdW-DF2, all of them were too strong. RPBE's error is mostly that of NH₃ and two alkanes, which it binds too weakly or not at all. In rev-vdW-DF2, 7 differences between them of over 0.2 eV (0.61 on average) were 25% off, and 100% had the right sign. So rev-vdW-DF2 missed our pass mark (0.2 eV and 25%, with differences under 50% off and 85% right in sign). Trends between faces are barely tested. No measured case had a halogen, a precursor or a large ligand, or was on Mo or a compound.", "A random 75 early fragments were searched again, about three times as hard and from another seed. In rev-vdW-DF2 that found a state over 0.1 eV lower (3% of a mean formation energy) in 6 of them, by at most 0.8 eV. The larger ones among them had had about 50 to 65 starts on PET-MAD, where later ones have 112."], "first_starts_that_became_something_else_on_PET-MAD": {"acac* + Si*": 27, "cyclo[C(CH3)(CHC(CH3)(O))OSi]*": 12, "CH3CCHC(CH3)O* + O* + Si*": 2, "cyclo[C(CH3)CC(CH3)OSiO]* + H*": 1, "others": 3}, "formation_energy_eV": {"reaction": "5 CH4(g) + 2 H2O(g) + SiH4(g) → SiOC(CH3)(CHC(CH3)(O))* + 10.5 H2(g)", "rev-vdW-DF2": 0.79, "r²SCAN+rVV10": 1.08, "optB88-vdW": 0.84, "RPBE": 3.47, "range": "2.68 eV, 173% of their mean size (0.29 eV without RPBE)", "signs": "agree"}, "in_rev-vdW-DF2": {"bonded": "C to 1 Mo (×2); O to 2 Mo; C to 2 Mo; O to 1 Mo; Si to 5 Mo", "bonds_to_the_slab_Å": {"C5–Mo(s)": [2.46], "O6–Mo(s)": [2.19, 2.2], "C7–Mo(s)": [2.42], "C9–Mo(s)": [2.35, 2.42], "O14–Mo(s)": [2.14], "Si15–Mo(s)": [2.48, 2.54, 2.63, 2.74, 3.15]}, "own_bonds_Å": {"C1–C5": 1.49, "C5–O6": 1.36, "C5–C7": 1.39, "C7–C9": 1.47, "C9–C10": 1.51, "C9–O14": 1.45, "O14–Si15": 1.9}, "bader_charge_e": -1.39, "bader_charges_e": {"C1": 0.01, "C5": 0.49, "O6": -1.12, "C7": -0.12, "C9": 0.16, "C10": 0.04, "O14": -1.21, "Si15": 0.18}, "work_function_eV": {"clean": 4.45, "with_it": 4.03}, "d_band_centre_of_the_bonded_atoms_when_clean_eV": -0.19, "largest_move_of_a_slab_atom_Å": 0.23, "wavenumbers_cm-1": "81 103 114 124 161 173 183 229 239 266 272 309 328 351 389 407 467 506 551 577 756 814 873 922 985 1003 1017 1057 1166 1211 1279 1349 1354 1402 1408 1422 1425 1499 2905 2913 2961 2991 3006 3027 3033", "poses_and_their_eV_above_it_on_the_structures_mesh": [["C to 1 Mo (×2); O to 2 Mo; C to 2 Mo; O to 1 Mo; Si to 5 Mo", 0.0], ["C to 1 Mo (×3); O to 2 Mo; C to 2 Mo; H to 1 Mo; Si to 6 Mo", 0.14], ["C to 2 Mo (×2); O to 2 Mo; C to 1 Mo; Si to 6 Mo", 0.3]], "structure_Å": "C1 0.00 0.00 2.40; H2 0.36 1.03 2.32; H3 0.61 -0.64 1.75; H4 0.14 -0.34 3.44; C5 -1.45 -0.09 2.06; O6 -1.98 -1.32 1.81; C7 -2.29 1.01 2.06; H8 -1.81 1.99 2.06; C9 -3.76 0.99 2.05; C10 -4.48 0.23 3.14; H11 -4.12 -0.80 3.18; H12 -5.57 0.21 2.95; H13 -4.30 0.71 4.13; O14 -4.35 2.31 1.91; Si15 -3.87 3.69 0.70; Mo(s) -3.01 -0.31 0.17; Mo(s) -1.07 -2.36 0.09; Mo(s) -5.00 1.38 0.09; Mo(s) -5.05 4.08 -1.51; Mo(s) -3.02 2.20 -1.45; Mo(s) -2.04 4.63 -0.69; Mo(s) -4.05 6.52 -0.68"}, "run_times": ["a search for a fragment's poses with the learned potential PET-MAD (81 atoms): 775 s on 16 vCPUs (Intel Xeon).", "relaxations with a learned potential, and not DFT (81 atoms): 22 s on one shared H100.", "rev-vdW-DF2 relaxation of a slab, 6 runs (66 to 81 atoms): 29 to 198 s each on 16 vCPUs (AMD EPYC, Intel Xeon).", "rev-vdW-DF2 single point on a slab, with a search for lower electronic states, 3 runs (66 to 81 atoms): 16 to 549 s each on 16 vCPUs (AMD EPYC).", "r²SCAN+rVV10 single point on a slab, with a search for lower electronic states, 2 runs (66 to 81 atoms): 117 to 185 s each on 16 vCPUs (AMD EPYC).", "optB88-vdW single point on a slab, with a search for lower electronic states, 2 runs (66 to 81 atoms): 36 to 115 s each on 16 vCPUs (AMD EPYC, Intel Xeon).", "RPBE single point on a slab, with a search for lower electronic states, 2 runs (66 to 81 atoms): 34 to 238 s each on 16 vCPUs (AMD EPYC, Intel Xeon).", "rev-vdW-DF2 force constants of an adsorbate by finite differences in the DFT code, 3 runs (81 atoms): 451 to 1,444 s each on 16 vCPUs (AMD EPYC, Intel Xeon)."]}